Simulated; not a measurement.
{"formula": "CoPt", "space_group": "Cm", "property": "electric field gradients and quadrupole couplings", "method": {"name": "r²SCAN", "program": "dft", "known_error": "These runs use the DFT code's usual PAW data, as the ground state did."}, "notes": ["The gradients are for atoms at rest. Vzz is the tensor's principal value of largest size. A coupling is the size of eQVzz/h, for the isotope's tabulated quadrupole moment Q (Stone, IAEA, INDC(NDS)-0833, 2021). A site's number counts its element's sites in the structure's order.", "Spin–orbit coupling is left out, which can move the gradients at and beside Pt. In our tests it moved some heavy elements' by next to nothing, and Bi's in Bi₂Se₃ by over half.", "The gradients are those of the magnetic state, whose order, uneven filling of the orbitals or slight distortion can give a site a gradient or an asymmetry that the structure's symmetry forbids. Where it makes a site's atoms differ, the largest is given. An NQR line leaves out the hyperfine field of that order, which would split it.", "The remaining notes are on the crystal's structure and ground state.", "r²SCAN puts the magnetic metals Cr, Fe and Co too low in energy beside many of their compounds, so one that has been made can seem unstable, most of all where that element is among its competing phases.", "r²SCAN can give a metal moments that are too large, or that the real one lacks, and can choose the wrong order."], "caution": "Some of these results are doubtful; see the notes after them.", "values": {"sites": {"Co1": {"Vzz_1e21_V_per_m2": 1.03, "asymmetry": 0.62, "isotope": "59Co", "quadrupole_coupling_size_MHz": 10.4, "highest_NQR_line_MHz": 2.14}, "Co2": {"Vzz_1e21_V_per_m2": 3.21, "asymmetry": 0.5, "isotope": "59Co", "quadrupole_coupling_size_MHz": 32.6, "highest_NQR_line_MHz": 6.81}, "Co3": {"Vzz_1e21_V_per_m2": -0.95, "asymmetry": 0.3, "isotope": "59Co", "quadrupole_coupling_size_MHz": 9.66, "highest_NQR_line_MHz": 2.05}, "Pt1": {"Vzz_1e21_V_per_m2": -4.42, "asymmetry": 0.8, "Vzz_axis": "along b (towards a neighbouring Pt)"}, "Pt2": {"Vzz_1e21_V_per_m2": 4.27, "asymmetry": 0.44, "Vzz_axis": "at 31° to its shortest bond (to Co)"}, "Pt3": {"Vzz_1e21_V_per_m2": 8.08, "asymmetry": 0.35, "Vzz_axis": "at 31° to its shortest bond (to Co)"}}}, "structure": {"cell": {"a": 9.673, "b": 2.686, "c": 6.405, "beta": 106.09}, "sites": [["Co", "2a", 0, 0, 0], ["Co", "2a", 0.0624, 0, 0.5881], ["Co", "2a", 0.3936, 0, 0.2642], ["Pt", "2a", 0.3555, 0, 0.661], ["Pt", "2a", 0.6659, 0, 0.3192], ["Pt", "2a", 0.719, 0, 0.927]], "relaxed_in": "r²SCAN", "starting_structure": "a calculated one from the Alexandria database"}, "ground_state": {"method": "r²SCAN", "program": "dft", "energy_above_hull_meV_per_atom": 49, "magnetic_order": "ferromagnetic"}, "notes_on_the_results": {"notes": ["By Löwdin's projections in the DFT code, Pt1's d orbitals hold 9.02 electrons, and dxy + dx²−y² − (dxz + dyz)/2 − dz² is +0.06, with z along the axis of Vzz; Pt2's d orbitals hold 9.01 electrons, and dxy + dx²−y² − (dxz + dyz)/2 − dz² is −0.01, with z along the axis of Vzz; Pt3's d orbitals hold 9.04 electrons, and dxy + dx²−y² − (dxz + dyz)/2 − dz² is −0.03, with z along the axis of Vzz. These counts move charge from anions to cations, so they compare only between sites with like neighbours, and to about 0.03 electron. A positive imbalance makes Vzz more positive, but uneven p orbitals, which aren't counted, often outweigh it.", "The gradient at Pt1, Pt2 and Pt3 is what is left of large parts that cancel.", "At Co1, Co2 and Co3, a coarser mesh of k-points may change the gradient by up to a quarter, or by 0.04 × 10²¹ V/m² where it is small.", "We haven't compared a gradient at Pt1, Pt2 and Pt3 with measurement, so the known error doesn't cover it.", "Where the asymmetry is near 1, Vzz's sign and axis say little.", "The remaining notes are on the crystal's structure and ground state.", "Another structure of this formula, a measured one (COD 1525472) in space group P4/mmm, lies 47 meV per atom below the crystal."]}, "run_times": {"this_property": ["r²SCAN single point with electric field gradients (6 atoms, 5,400 k-points, spin-polarised): 4.7 min on 16 vCPUs (Intel Xeon).", "r²SCAN single point with electric field gradients on a coarser k-mesh as a check (6 atoms, 2,700 k-points, spin-polarised): 3.8 min on 16 vCPUs (Intel Xeon).", "r²SCAN single point (6 atoms, 1,152 k-points, spin-polarised): 2.1 min on 16 vCPUs (AMD EPYC).", "Together these used 2.8 vCPU-hours."]}}